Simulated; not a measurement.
{"formula": "RhPt6Al", "space_group": "P4/mmm", "property": "orbital make-up of the electronic states", "method": {"name": "r²SCAN, with Löwdin's projections of the states", "program": "our DFT code", "known_error": "In our tests on 61 crystals, our DFT code and VASP agreed within 0.05 eV on a centre and 1 point on a share nine times in ten, but another choice of orbitals often changes a share by 10 to 60% of itself, and typically moves a centre by 0.1 eV, or by 0.3 for an early metal's d and 0.7 for a metal's p."}, "notes": ["Our DFT code projects the states on free atoms' orbitals, made orthogonal by Löwdin's method, and our own script averages over energy, so counts and shares are approximate.", "A shell's centre is the mean energy of the middle 80% of its filled states, over all its element's atoms, and its marks are the means around their 10% and 90% points. Its count includes its share of the bonds, so a formally empty shell has one too.", "Energies are from the Fermi level, and states are counted down to −12 eV, or −17 for Al 3p. A shell may have gaps between its marks, so its centre is a mean and needn't be a level. Weight in a distant band can pull a mark far out, and the centre too.", "Densities of states are of both spins, and are converged to about 5%, except beside narrow peaks and in dips. Those at the Fermi level are averaged over about 0.1 eV, so beside a steep edge they take in its tail.", "The rest of the states lies in shells that aren't named, such as most elements' outer s, or in no orbital, as between the atoms. Most metals' empty p shells aren't projected on, so their neighbours' counts and shares take in part of that weight.", "These states are calculated without spin–orbit coupling, which would split Pt 5d.", "The remaining notes are on the crystal's structure and ground state.", "The magnetic orders were compared without spin–orbit coupling, which is strong on Rh, and can change which is lowest.", "r²SCAN can give a metal moments that are too large, or that the real one lacks, and can choose the wrong order."], "caution": "The crystal's structure or ground state is in some doubt; see the notes after the results.", "values": {"filled_shells": {"Rh 4d": {"electrons_per_atom": 8.2, "centre_eV": -2.71, "lower_mark_eV": -5.7, "upper_mark_eV": -0.5}, "Pt 5d": {"electrons_per_atom": 8.9, "centre_eV": -3.66, "lower_mark_eV": -6.2, "upper_mark_eV": -1.0}, "Al 3p": {"electrons_per_atom": 2.1, "centre_eV": -5.11, "lower_mark_eV": -8.1, "upper_mark_eV": -1.6}}, "states_at_the_fermi_level_per_eV_per_atom": 1.07, "mean_states_per_eV_per_atom_in_ranges_from_the_fermi_level": {"−1.5 to 0 eV": 0.98, "−0.3 to 0 eV": 1.03, "0 to 0.3 eV": 1.07, "0 to 1.5 eV": 0.52}, "shares_at_the_fermi_level_percent": {"Pt 5d": 69, "Rh 4d": 24, "Al 3p": 2, "the rest": 6}, "states_at_the_fermi_level_per_eV_per_atom_of_its_element": {"Rh 4d": 2.05, "Pt 5d": 0.99, "Al 3p": 0.14}}, "structure": {"cell": {"a": 3.908, "c": 7.802}, "sites": [["Rh", "1a", 0, 0, 0], ["Pt", "1c", 0.5, 0.5, 0], ["Pt", "1d", 0.5, 0.5, 0.5], ["Pt", "4i", 0, 0.5, 0.2536], ["Al", "1b", 0, 0, 0.5]], "relaxed_in": "r²SCAN", "starting_structure": "a calculated one from the Alexandria database"}, "ground_state": {"method": "r²SCAN", "program": "our DFT code", "energy_above_hull_meV_per_atom": 38, "magnetic_order": "ferromagnetic", "kind_of_order_is_decided_in_this_method": false}, "notes_on_the_results": {"notes": ["Within 1.5 eV of the Fermi level the density of states, per eV and atom and averaged over about 0.1 eV, is highest (1.15) at the lower end of that range. Within 1.5 eV of the Fermi level it is lowest (0.20) at the upper end of that range.", "The remaining notes are on the crystal's structure and ground state.", "The magnetic order is undecided, since the lowest states are too close to rank with confidence."]}, "run_times": {"this_property": ["Our DFT code, r²SCAN single point with density of states (8 atoms, 405 k-points, 2,601-point k-mesh for the density of states, spin-polarised): 17 s on 16 vCPUs (AMD EPYC)."]}}